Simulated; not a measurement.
{"formula": "Ba7BiS5", "space_group": "Cmcm", "property": "electric field gradients and quadrupole couplings", "method": {"name": "r²SCAN+rVV10", "program": "dft", "known_error": "In our tests on 74 crystals, none a known magnet or with a U, 83 quadrupole couplings lay typically 10% from the measured ones, but small ones can be far off, and in four salts with nearly degenerate d orbitals Fe's Mössbauer splittings were mostly 1.6 to 3 times too large."}, "notes": ["The gradients are for atoms at rest. Vzz is the tensor's principal value of largest size. A coupling is the size of eQVzz/h, for the isotope's tabulated quadrupole moment Q (Stone, IAEA, INDC(NDS)-0833, 2021, and for Bi arXiv:2503.19488). A site's number counts its element's sites in the structure's order. The gradients are calculated with harder PAW data than usual, which can change the gradients at elements other than Bi by about a tenth.", "Spin–orbit coupling is left out, which can move the gradients at and beside Bi. In our tests it moved some heavy elements' by next to nothing, and Bi's in Bi₂Se₃ by over half.", "The gradients are those of the magnetic state, whose order, uneven filling of the orbitals or slight distortion can give a site a gradient or an asymmetry that the structure's symmetry forbids. Where it makes a site's atoms differ, the largest is given. An NQR line leaves out the hyperfine field of that order, which would split it.", "The remaining notes are on the crystal's structure and ground state.", "r²SCAN+rVV10 can give a metal moments that are too large, or that the real one lacks, and can choose the wrong order."], "caution": "Some of these results are doubtful; see the notes after them.", "values": {"sites": {"Ba1": {"Vzz_1e21_V_per_m2": -4.04, "asymmetry": 0.44, "isotope": "137Ba", "quadrupole_coupling_size_MHz": 23.0, "highest_NQR_line_MHz": 11.9}, "Ba2": {"Vzz_1e21_V_per_m2": 6.87, "asymmetry": 0.5, "isotope": "137Ba", "quadrupole_coupling_size_MHz": 39.2, "highest_NQR_line_MHz": 20.4}, "Ba3": {"Vzz_1e21_V_per_m2": 5.8, "asymmetry": 0.44, "isotope": "137Ba", "quadrupole_coupling_size_MHz": 33.1, "highest_NQR_line_MHz": 17.1}, "Ba4": {"Vzz_1e21_V_per_m2": -2.71, "asymmetry": 0.94, "isotope": "137Ba", "quadrupole_coupling_size_MHz": 15.5, "highest_NQR_line_MHz": 8.81}, "Bi": {"Vzz_1e21_V_per_m2": -32.7, "asymmetry": 0.33, "Vzz_axis": "along a", "isotope": "209Bi", "quadrupole_coupling_size_MHz": 333, "highest_NQR_line_MHz": 55.1}, "S1": {"Vzz_1e21_V_per_m2": 0.44, "asymmetry": 0.7, "isotope": "33S", "quadrupole_coupling_size_MHz": 0.74, "highest_NQR_line_MHz": 0.399}, "S2": {"Vzz_1e21_V_per_m2": -0.79, "asymmetry": 0.9, "isotope": "33S", "quadrupole_coupling_size_MHz": 1.33, "highest_NQR_line_MHz": 0.751}, "S3": {"Vzz_1e21_V_per_m2": -0.52, "asymmetry": 0.65, "isotope": "33S", "quadrupole_coupling_size_MHz": 0.875, "highest_NQR_line_MHz": 0.467}}}, "structure": {"cell": {"a": 4.64, "b": 14.915, "c": 26.928}, "sites": [["Ba", "4c", 0, 0.4697, 0.25], ["Ba", "8f", 0, 0.0916, 0.6075], ["Ba", "8f", 0, 0.177, 0.1738], ["Ba", "8f", 0, 0.3645, 0.5344], ["Bi", "4c", 0, 0.7945, 0.25], ["S", "4a", 0, 0, 0], ["S", "8f", 0, 0.2721, 0.0715], ["S", "8f", 0, 0.4583, 0.6395]], "relaxed_in": "r²SCAN+rVV10", "starting_structure": "a calculated one from the Alexandria database"}, "ground_state": {"method": "r²SCAN+rVV10", "program": "dft", "energy_above_hull_meV_per_atom": 28, "magnetic_order": "ferromagnetic", "kind_of_order_is_decided_in_this_method": false}, "notes_on_the_results": {"notes": ["By Löwdin's projections, Bi's p orbital along the axis of Vzz holds 1.35 electrons, and the two across it 1.30 each on average. These counts move charge from anions to cations, so they compare only between sites with like neighbours, and to about 0.03 electron. In our tests an imbalance of under 0.2 electron followed the gradient poorly.", "At Ba1, Ba2, Ba3, Ba4, S1, S2 and S3, a coarser mesh of k-points may change the gradient by up to a quarter, or by 0.04 × 10²¹ V/m² where it is small.", "Where the asymmetry is near 1, Vzz's sign and axis say little.", "The remaining notes are on the crystal's structure and ground state.", "The magnetic order is undecided, since a rougher run with opposed spins, which are slight within the atomic spheres, ended near or below parallel spins and wasn't followed up.", "The ground state's bands, in r²SCAN+rVV10, touch or overlap only slightly, and that functional can close a real gap."]}, "run_times": {"this_property": ["r²SCAN+rVV10 single point with electric field gradients, 2 runs (26 atoms, spin-polarised, 800 eV cutoff): 3.9 min (54 k-points) and 13 min (160 k-points) on 16 vCPUs.", "r²SCAN+rVV10 single point (26 atoms, 96 k-points, spin-polarised): 3.7 min on 16 vCPUs (Intel Xeon).", "Together these used 5.6 vCPU-hours."]}}